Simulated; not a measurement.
{"formula": "Ga4SnS7", "space_group": "Pc", "property": "point defect", "of": {"defect": "Sb on Sn's site"}, "method": {"name": "r²SCAN supercell at one k-point, searched from several starting structures in PBEsol, corrected for its size, and set against HSE06's band edges", "program": "VASP 6.6.1, with our DFT code for the band edges and the permittivity, and pydefect 0.10.1 for the correction"}, "notes": ["Charges from +1 to −3 were calculated, in a supercell of 48 atoms whose images lie 9.7 Å apart. There, at one mean-value k-point, away from Γ, VASP relaxed 20 defect structures with PBEsol, and then, with r²SCAN, the best at each charge that the defect held. A relaxation stops, often at its first step in the second functional, once it is predicted to gain under 4 meV more in the first or 8 meV in the second, and that gain is counted. One that runs out of steps may have up to 50 meV left. The size correction (after Kumagai and Oba) uses a static permittivity of 8 to 21 by axis.", "The remaining notes are on the crystal's structure and ground state.", "The gap in r²SCAN is typically 20 to 30% too narrow, by our tests."], "caution": "Some of these results are doubtful; see the notes after them.", "structure": {"cell": {"a": 7.31, "b": 6.42, "c": 12.515, "beta": 106.36}, "sites": [["Ga", "2a", 0, 0.0605, 0], ["Ga", "2a", 0.2491, 0.4251, 0.508], ["Ga", "2a", 0.3703, 0.2469, 0.2424], ["Ga", "2a", 0.5044, 0.0726, 0.0022], ["Sn", "2a", 0.8489, 0.3677, 0.1984], ["S", "2a", 0.0916, 0.0642, 0.1915], ["S", "2a", 0.2163, 0.2435, 0.9294], ["S", "2a", 0.3629, 0.4198, 0.6924], ["S", "2a", 0.4771, 0.2628, 0.4367], ["S", "2a", 0.6029, 0.0608, 0.1935], ["S", "2a", 0.7325, 0.2586, 0.9565], ["S", "2a", 0.9626, 0.2702, 0.4358]], "relaxed_in": "r²SCAN", "starting_structure": "a measured one from the Crystallography Open Database"}, "values": {"host_band_gap_eV": 3.24, "stable_charges": [1, 0, -1, -3], "transition_levels": [{"charges": "+1/0", "above_valence_band_eV": 2.24, "below_conduction_band_eV": 1.0}, {"charges": "0/-1", "above_valence_band_eV": 2.26, "below_conduction_band_eV": 0.98}, {"charges": "-1/-3", "above_valence_band_eV": 2.51, "below_conduction_band_eV": 0.73}], "formation_energy_with_fermi_level_at_valence_band_top_eV": {"+1": -1.16, "0": 1.09, "-1": 3.35, "-2": 6.11, "-3": 8.37}, "formation_energy_with_fermi_level_in_mid_gap_eV": 0.47, "growth_for_these_energies": {"favours_the_defect": "most", "chemical_potentials_from_elements_at_0_K_eV": {"Sb": 0.0, "Sn": -0.66}, "in_equilibrium_with": ["solid Ga₂S₃ from the Materials Project", "solid Ga₂SbS₄ (structure by analogy)"]}, "unpaired_electrons": {"+1": 0, "0": 1, "-1": 0, "-3": 0}, "capture_of_a_carrier": {"charge_before": 0, "captures": "hole", "zero_phonon_line_eV": 2.24, "relaxation_energy_eV": 0.98, "mean_phonon_energy_meV": 21, "huang_rhys_factor": 47.1, "classical_barrier_to_nonradiative_capture_eV": 0.41, "emission_peak_if_radiative_eV": 1.26, "emission_width_at_300_K_eV": 0.54}}, "ground_state": {"method": "r²SCAN", "program": "our DFT code", "energy_above_hull_meV_per_atom": 0, "magnetic_order": "none"}, "notes_on_the_results": {"notes": ["Aligned by the mean electrostatic potential, HSE06's valence-band top lies 0.30 eV below r²SCAN's, and its conduction-band bottom 0.25 eV above r²SCAN's, whose gap is 2.69 eV with the supercell's settings. These values leave out spin–orbit coupling, which hardly changes the ground state's gap. Unless it is said below, a deep level stays put while those edges move, so its depth changes by that edge's shift.", "The level (−1/−3) takes more than one electron at once (negative U), and there the charge −2 lies 0.25 eV higher.", "At a charge of +1, it has 4 S at 2.52 to 2.85 Å, where Sn had 4 S at 2.65 to 2.99 Å, and lies 0.3 Å off the site. At a charge of 0, with one unpaired electron and 62% of the atoms' spin on one Sb, it has 4 S at 2.54 to 3.08 Å, where Sn had 4 S at 2.65 to 2.99 Å. At a charge of −1, it has 2 S at 2.42 to 2.57 Å and 1 Ga at 2.68 Å, where Sn had 4 S at 2.65 to 2.99 Å (of which 2 S are now 3.13 to 3.68 Å away), and lies 1.0 Å off the site, and one S atom has moved 1.0 Å off its site. At a charge of −3, it has 1 S at 2.46 Å and 2 Ga at 2.61 to 2.65 Å, where Sn had 4 S at 2.65 to 2.99 Å (of which 3 S are now 3.39 to 3.75 Å away), and lies 1.2 Å off the site, and one Ga atom has moved 1.0 Å towards the defect's site.", "At a charge of 0 the defect can capture a hole from the valence-band top, which frees 2.24 eV. The atoms then move, by 4.9 amu^½ Å in mass-weighted distance, and give 0.98 eV to phonons, so the emission peaks at 1.26 eV. Of that relaxation, 0.17 eV is the correction for the cell's size, mostly for the ions' polarisation beyond it. The motion and its forces are only those within the cell. By the forces that set off that motion, the phonons' mean energy is 21 meV, and so the Huang–Rhys factor is 47. That makes the band 0.34 eV wide at half its height in the cold, and 0.54 eV at 300 K. The two states' parabolas cross 0.41 eV up, which is the classical barrier to capture without light. Any error in HSE06's gap passes into these energies. Stiff modes rule the phonons' mean energy, so the Huang–Rhys factor is a lower bound. The hole is taken from its band's edge, though by this method it first traps itself in this crystal, by perhaps 0.30 eV, which would lower the zero-phonon line by as much. In our tests in GaN, this method's emission peaks were 0.15 to 0.9 eV too low.", "At a charge of −3 at least one starting structure didn't settle, or rearranged the whole cell, and is left out.", "With the Fermi level less than 1.16 eV above the valence-band top, or less than 0.45 eV below the conduction-band bottom, its energy is below zero, so it would form until it had pushed the Fermi level back.", "The charge 0 is stable by only 0.01 eV, which is within this method's error, so it may not be stable at all. Only the nearest neighbours are listed, so longer bonds may be left out. HSE06 often makes so wide a gap too narrow, by a few tenths of an eV or, in the widest, by over 2 eV, so levels may lie further from one edge or both than is given, and one just inside the true gap may be missed. The edges' error also passes into the formation energies of charged states, and of those with a shallow or localised carrier."], "on_the_method": {"known_error": "Twenty donors' levels were 0.15 eV from measured ones on average, but the seven deeper than 0.1 eV were 0.4 off and the worst 1.4; formation energies were 0.5 eV off for Schottky and Frenkel pairs, nearly all in halides, and a like calculation of neutral oxygen vacancies was 0.8 eV off."}}, "run_times": {"this_property": ["Our DFT code, r²SCAN single point (24 atoms, 24 k-points): 23 s on 4 vCPUs (AMD EPYC).", "Our DFT code, HSE06 single point with band energies (24 atoms, 24 k-points, bands at 2 k-points): 3.1 min on 32 vCPUs (AMD EPYC).", "Our DFT code, r²SCAN single point with band energies (24 atoms, 36 k-points, bands at 4 k-points): 13 s on 16 vCPUs (AMD EPYC).", "Our DFT code, r²SCAN DFPT Γ-point phonons, permittivity and Born charges with their ground state (24 atoms, 36 k-points, further k-points of its own for the field's response): 2.8 min on 16 vCPUs (AMD EPYC).", "pydefect, finite-size charge corrections, 23 runs: 2 to 3 s each on 4 vCPUs, summing to 51 s.", "Its runs, timed or not, include those on the perfect crystal, and any on an element, but not those behind its hull of competing phases."]}}